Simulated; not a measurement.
{"fragment": "CH2OH", "formula": "CH3O", "covered_by": "PhEt*, 3 in the cell, or 1.8 a nm²", "abbreviations": {"PhEt": "ethylbenzene, C8H10"}, "face": "Ru(10-15)", "about": "Part of a network of reactions for the thermal atomic layer deposition of Ru on itself. The slab was cut from the crystal at rev-vdW-DF2's lattice (a = 2.711, c = 4.276 Å), and is 7.2 Å thick, with its lowest 50% of atoms held. It has narrow (0001) terraces, between steps of both close-packed sorts. In rev-vdW-DF2's tests of this slab with Cl, CO and an adatom, a finer k-mesh than the energies' moved an energy of adsorption by up to 0.01 eV (0.6%), a wider cell (where the site was the same) by 0.01 eV (0.6%), and more held layers by 0.13 eV (7.0%), where the percentages are of those energies' mean size.", "method": "Plane-wave PAW DFT in our DFT code. rev-vdW-DF2 made the structures and vibrations, from starts that learned potentials proposed, and r²SCAN+rVV10, optB88-vdW and RPBE are single points on those structures. optB88-vdW is close kin to rev-vdW-DF2, so their agreement shows little. RPBE has no dispersion, so it binds large fragments too weakly, to the slab and to each other. A star marks what is adsorbed. Energies are electronic, with no zero-point energy unless they say so. PET-MAD ran with D3 dispersion. The slab is Ru100, with its lowest 50 atoms held, in a cell of 1.69 nm² by 25 Å, with a dipole correction. Its k-mesh is 2×2 shifted for structures and 2×2 shifted for energies, which are extrapolated from a Gaussian smearing of 0.2 eV. Each energy had a search for lower electronic states. rev-vdW-DF2's also tested for a magnet, and the other methods have spin only where it found one. In a bond or a structure the slab's atoms are marked (s) and the layer's (l), and z is from the slab's highest atom under the layer alone. Atoms count as bonded within 1.22 times the sum of their covalent radii plus 0.1 Å, and hollows of different stacking aren't told apart. Wavenumbers are with the slab held still, so by the reduced mass the stretch of a bond to one of its atoms is too low, by up to about half where that atom is much the lighter. The layer is held still too, so the stretch of a heavy atom's bond to one of its light atoms can be several times too low. The layer's copies are spectators, and whatever the equation names is added to them. Every structure has that same count, which stay whole on the slab but are arranged anew, and its energy is taken against the layer alone, as its own search arranged it, which needn't be the lowest way. What is added can squeeze the spectators into the rest of a small cell, which can cost more than on a wide face at this coverage. Only a metal atom that is added, bare or in a complex, may bond to spectators, and not if one of its ligands is their like. Any other bond to one counts as another species, and so as another step. Whether such a layer would form, or last at a process's temperature, isn't tested here.", "the_layer_alone_in_rev-vdW-DF2": {"copies_by_their_bonds": {"C to 1 Ru (×6)": 2, "C to 1 Ru (×5)": 1}}, "known_errors": ["Against 9 binding energies of H, O and small molecules on Ru, Rh and Ir, derived from measurements, the mean absolute error was 0.33 eV (29% of the mean size) in rev-vdW-DF2, 0.49 (43%) in r²SCAN+rVV10, 0.33 (29%) in optB88-vdW and 0.29 (25%) in RPBE. In rev-vdW-DF2, all of them were too strong. RPBE's error is mostly that of NH₃ and two alkanes, which it binds too weakly or not at all. In rev-vdW-DF2, 7 differences between them of over 0.2 eV (0.61 on average) were 25% off, and 100% had the right sign. So rev-vdW-DF2 missed our pass mark (0.2 eV and 25%, with differences under 50% off and 85% right in sign). Trends between faces are barely tested. No measured case had a halogen, a precursor or a large ligand, or was on Mo or a compound.", "That check is of clean faces. Among spectators only two values were checked, water's binding among O on Ru and CO's barrier to burning among O on Rh (with 0.44 of a layer, against the measured 0.5), and the mean absolute error was 0.18 eV (20% of the mean size) in rev-vdW-DF2, 0.33 (37%) in r²SCAN+rVV10, 0.18 (21%) in optB88-vdW and 0.27 (30%) in RPBE. These are too few for a pass.", "A lower arrangement may exist. A fragment that is no step's reactant has seldom had such a start.", "Of 161 random states and tops on covered faces, a search twice as long from another seed found one lower by over 0.1 eV for 29 (18%), by 1.12 eV at most, and only a higher one for 25. It found one for 1 of the 2 that had none.", "In 14 random cases with no spin in the narrower cells, VASP's r²SCAN+rVV10 gave the saddles' heights over their two ends within 0.008 eV of this program's on average (1.0% of their mean size), and 0.04 eV at worst."], "search": "The learned potential PET-MAD relaxed 56 starts, and then 48 changes to the lowest. Some were set aside, as a spectator broke up (1 start). Another learned potential relaxed the lowest again. DFT relaxed 4 of the proposed structures.", "reaction": "CH4(g) + H2O(g) → CH2OH* + 1.5 H2(g)", "its_energy_eV": {"covered": {"rev-vdW-DF2": 0.84, "r²SCAN+rVV10": 0.88, "optB88-vdW": 0.8, "RPBE": 1.47, "range": "0.67 eV, 67% of their mean size (0.08 eV without RPBE)", "signs": "agree"}, "clean": {"rev-vdW-DF2": 0.36, "r²SCAN+rVV10": 0.32, "optB88-vdW": 0.35, "RPBE": 1.15}}, "rise_from_the_clean_face_eV": {"rev-vdW-DF2": 0.48, "r²SCAN+rVV10": 0.56, "optB88-vdW": 0.45, "RPBE": 0.32, "range": "0.24 eV, 53% of their mean size (0.11 eV without RPBE)", "signs": "agree"}, "in_rev-vdW-DF2": {"bonded": "C to 2 Ru; H to 1 Ru", "bonded_on_the_clean_face": "C to 1 Ru; O to 1 Ru", "bonds_to_the_slab_Å": {"C1–Ru(s)": [2.15, 2.24], "H3–Ru(s)": [1.89]}, "own_bonds_Å": {"C1–H2": 1.1, "C1–H3": 1.19, "C1–O4": 1.42, "O4–H5": 0.99}, "bader_charge_e": -0.33, "bader_charges_e": {"C1": 0.19, "H2": 0.04, "H3": -0.03, "O4": -1.05, "H5": 0.53}, "work_function_eV": {"the_layer_alone": 3.6, "with_it": 3.72}, "wavenumbers_cm-1": "75 99 198 264 416 469 588 942 996 1152 1332 1441 2069 2921 3333", "to_the_nearest_spectators_Å": ["H5–H(l) 2.40", "H2–H(l) 2.53", "H5–H(l) 2.89"], "structure_Å": "C1 0.00 0.00 1.67; H2 0.37 0.72 2.42; H3 0.79 -0.87 1.82; O4 -1.29 -0.43 2.08; H5 -1.66 -0.92 1.30; Ru(s) -0.40 1.28 -0.01; Ru(s) 0.89 -1.13 -0.05; H(l) -3.52 -2.08 2.28; H(l) -0.34 3.15 2.32; H(l) -0.85 -3.64 1.86"}, "notes": ["Some of the clean face's values are from a cell of another width."], "run_times": ["a search for a fragment's layers with the learned potential PET-MAD (190 atoms): 4,506 s on 16 vCPUs (AMD EPYC).", "anneals by molecular dynamics, and relaxations with a learned potential, and not DFT (154 atoms): 36 s on one shared H100.", "relaxations with a learned potential, and not DFT, 2 runs (154 to 159 atoms): 2 s each on one shared H100.", "rev-vdW-DF2 relaxation of a slab in our DFT code, 8 runs (154 to 159 atoms): 570 to 2,497 s each on 16 vCPUs (AMD EPYC, Intel Xeon).", "rev-vdW-DF2 single point on a slab in our DFT code, with a search for lower electronic states, 4 runs (154 to 159 atoms): 62 to 994 s each on 16 vCPUs (AMD EPYC, Intel Xeon).", "a search for a fragment's poses with the learned potential PET-MAD (105 atoms): 247 s on 16 vCPUs (AMD EPYC).", "a search for a fragment's poses among spectators with the learned potential PET-MAD (159 atoms): 808 s on 16 vCPUs (AMD EPYC).", "r²SCAN+rVV10 single point on a slab in our DFT code, with a search for lower electronic states, 2 runs (154 to 159 atoms): 358 to 461 s each on 16 vCPUs (AMD EPYC).", "optB88-vdW single point on a slab in our DFT code, with a search for lower electronic states, 2 runs (154 to 159 atoms): 72 to 121 s each on 16 vCPUs (AMD EPYC).", "RPBE single point on a slab in our DFT code, with a search for lower electronic states, 2 runs (154 to 159 atoms): 79 to 196 s each on 16 vCPUs (AMD EPYC, Intel Xeon).", "rev-vdW-DF2 force constants of an adsorbate by finite differences in our DFT code (159 atoms): 1,244 s on 16 vCPUs (AMD EPYC)."]}